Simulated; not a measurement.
{"formula": "ThZr2Sn", "space_group": "Cmcm", "property": "optical response and colour of a metal", "method": {"name": "r²SCAN", "program": "dft", "known_error": "In our tests on 21 metals, its reflectance near 633 nm missed the measured one by 4 percentage points in the median, but by 19 to 28 in copper, TiN and AuAl₂, and in an earlier test by 38 in VN."}, "notes": ["The spectrum is that of independent particles, without local fields or spin–orbit coupling. The free electrons' damping isn't calculated, but taken as 0.1 eV. The transitions between bands are smeared by 0.1 eV, and their lifetimes, which would smooth peaks and dips, are left out.", "A reflectance is a flat surface's at normal incidence, and the colour is that of its mirror reflection in daylight. They and ε are means over polarisations. The film is free-standing and has that mean ε, and the sunlight is AM1.5G. The sphere is far smaller than the wavelength, and a value for a range is a mean over photon energy.", "The lowest plasmon is taken as the first energy at which ε₁ rises through zero with an ε₂ under 2, or under 5 if that zero is sharp. The strongest peak of energy loss can lie far higher. Over 8 eV ε₁ often grazes zero, so the plasmon can be many eV wide, and another zero could have counted. Its energy hasn't been tested against measurement."], "values": {"unscreened_plasma_energy_of_free_electrons_eV": 2.45, "least_unscreened_plasma_energy_over_polarisations_eV": 1.88, "polarisation_of_plasmon_and_onset": "along c", "lowest_plasmon_eV": 15.0, "interband_onset_eV": null, "reflectance_percent": {"450 nm": 52, "550 nm": 53, "633 nm": 56, "650 nm": 56}, "permittivity_at_633_nm": {"ε1": 0.14, "ε2": 23}, "interband_ε2": {"0.5 eV": 48, "0.75 eV": 35, "1 eV": 37, "1.25 eV": 31, "1.5 eV": 26, "2 eV": 22, "3 eV": 15, "5 eV": 7.8}, "colour_CIELAB": {"L*": 78, "a*": 2, "b*": 1, "C*": 2}, "sunlight_absorbed_by_an_opaque_piece_percent": 44, "daylight_through_a_10_nm_film_percent": 23, "width_of_hyperbolic_range_eV": 0.0, "absorption_of_a_small_sphere_in_water_um2_per_um3": {"400 to 700 nm": 14, "700 to 1350 nm": 4.6}, "mean_interband_ε2_from_800_to_2500_nm": 34}, "structure": {"cell": {"a": 4.411, "b": 22.021, "c": 4.419}, "sites": [["Th", "4c", 0, 0.1952, 0.25], ["Zr", "4c", 0, 0.5511, 0.25], ["Zr", "4c", 0, 0.9485, 0.25], ["Sn", "4c", 0, 0.3465, 0.25]], "relaxed_in": "r²SCAN", "starting_structure": "a calculated one from the Alexandria database"}, "ground_state": {"method": "r²SCAN", "program": "dft", "energy_above_hull_meV_per_atom": 0, "magnetic_order": "none"}, "notes_on_the_results": {"notes": ["The free electrons' plasma energy is 2.45 eV (2.5 along a, 1.9 along b and 2.9 along c). The plasmon is given for light polarised along c, where the crystal conducts best. That polarisation's ε₁ first rises through zero at 0.71 eV, but with an ε₂ of 35 that is too damped to count as a plasmon. The lowest zero that is sharp, or has little loss, is the plasmon at 15.00 eV.", "For light polarised along c, the ε₂ of the transitions between bands is already over 1 at 0.3 eV, the lowest energy that is looked at, so no onset is given. A clear window, in which it stays under 1 just above the plasmon, is looked for only where the plasmon lies under 5 eV.", "At 633 nm, by axis, ε is 0.11 + 22i along a, −1.7 + 24i along b and 2.0 + 22i along c. Depending on the polarisation, it reflects 55% along a, 58% along b and 54% along c, a contrast of 3 points by the unrounded values.", "The absorption of a small sphere of it in water has no strong, clear peak between 0.5 and 5 eV, but rises to 56 μm² per μm³ by 5 eV. The sphere's plasmon needs ε₁ near −3.5 and a small ε₂.", "From 4.58 eV to 5.80 eV, ε₁ is negative for one polarisation and positive for another, and that is the widest of several such stretches. But to count as hyperbolic it has to be larger in size than ε₂ in both, and no such range is 0.05 eV wide. Within that stretch it comes nearest at 5.64 eV, where ε is −0.98 + 6.9i along a, 1.3 + 7.2i along b and −1.8 + 7.4i along c."]}, "run_times": {"this_property": ["r²SCAN single point with independent-particle optics (8 atoms, 280 k-points, 155 bands, k·p interpolation between the k-points): 2.1 min on 4 vCPUs (Intel Xeon)."]}}